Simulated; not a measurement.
{"formula": "Tl2PtI4Br2", "space_group": "C2/m", "property": "electric field gradients and quadrupole couplings", "method": {"name": "r²SCAN+rVV10", "program": "dft", "known_error": "In our tests on 74 crystals, 83 quadrupole couplings of various elements lay typically 10% from the measured ones, and within 25% four times in five, though small ones can be far off."}, "notes": ["The gradients are for atoms at rest. Vzz is the tensor's principal value of largest size. A coupling is the size of eQVzz/h, for the isotope's tabulated quadrupole moment Q (Stone, IAEA, INDC(NDS)-0833, 2021).", "Spin–orbit coupling is left out, which can move the gradients at and beside Tl, Pt and I. In our tests it moved some heavy elements' by next to nothing, and Bi's in Bi₂Se₃ by over half.", "We haven't compared a gradient at Tl with measurement, so the known error doesn't cover it."], "caution": "The crystal's structure or ground state is in some doubt; see the notes after the results.", "values": {"sites": {"Tl": {"Vzz_1e21_V_per_m2": -4.51, "asymmetry": 0.73}, "Pt": {"Vzz_1e21_V_per_m2": null}, "I": {"Vzz_1e21_V_per_m2": 75.2, "asymmetry": 0.08, "isotope": "127I", "quadrupole_coupling_size_MHz": 1251, "highest_NQR_line_MHz": 375}, "Br": {"Vzz_1e21_V_per_m2": 54.1, "asymmetry": 0.06, "Vzz_axis": "towards a neighbouring Pt", "isotope": "79Br", "quadrupole_coupling_size_MHz": 404, "highest_NQR_line_MHz": 202}}}, "structure": {"cell": {"a": 12.564, "b": 7.727, "c": 7.955, "beta": 128.16}, "sites": [["Tl", "4i", 0.2494, 0, 0.7154], ["Pt", "2a", 0, 0, 0], ["I", "8j", 0.0309, 0.2434, 0.7937], ["Br", "4i", 0.2483, 0, 0.2939]], "relaxed_in": "r²SCAN+rVV10", "starting_structure": "a calculated one from the Alexandria database"}, "ground_state": {"method": "r²SCAN+rVV10", "program": "dft", "energy_above_hull_meV_per_atom": 6, "magnetic_order": "none"}, "notes_on_the_results": {"notes": ["In 10²¹ V/m², Vzz comes out as +2.51 (asymmetry 0.56) at Pt. That isn't given as a value, since it's what is left of large parts that cancel, on which our codes have disagreed.", "By Löwdin's projections, Br's p orbital along the axis of Vzz holds 1.49 electrons, and the two across it 1.91 each on average. These counts move charge from anions to cations, so they compare only between sites with like neighbours, and to about 0.03 electron. In our tests such counts followed large changes of a gradient, but not always those of about 10%.", "The remaining notes are on the crystal's structure and ground state.", "In our tests on compounds of Rh, Ir, Pd, Pt or Au with oxygen or a halogen, so narrow a gap in r²SCAN+rVV10 was typically 45 to 65% narrower than HSE06's, which may itself be too wide."]}, "run_times": {"this_property": ["r²SCAN+rVV10 single point with electric field gradients (9 atoms, 5×5×5 k-mesh): 37 s on 4 vCPUs (Intel Xeon).", "r²SCAN+rVV10 single point (9 atoms, 5×5×5 k-mesh): 53 s on 4 vCPUs (Intel Xeon).", "Together these used 6.0 vCPU-minutes."]}}